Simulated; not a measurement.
{"formula": "RuP3", "space_group": "P-1", "property": "Bader charges", "method": {"name": "r²SCAN, with Bader's analysis of the density", "program": "our DFT code", "known_error": "In our tests on over 100 crystals, our DFT code's and VASP's mean charges of an element differed by 0.01 e in the median, and by about 0.3 e at most, in perchlorates, where our DFT code's match a calculation with all the electrons."}, "notes": ["Sites are numbered by element in the order of the structure's list, and are given only where an element's atoms differ by 0.05 e or more.", "A Bader charge is not an oxidation state: in a salt it's usually smaller, and in an alloy it also counts how the atoms share the space.", "Our own script averages the atoms' charges, and gives any maximum of the density on a bond between two like atoms of a non-metal or metalloid to those atoms.", "The remaining notes are on the crystal's structure and ground state.", "The gap in r²SCAN is typically 20 to 30% too narrow, by our tests."], "structure": {"cell": {"a": 5.895, "b": 5.953, "c": 8.117, "alpha": 68.66, "beta": 70.26, "gamma": 72.78}, "sites": [["Ru", "2i", 0.2232, 0.3664, 0.0437], ["Ru", "2i", 0.2725, 0.0698, 0.6278], ["P", "2i", 0.1604, 0.7815, 0.3424], ["P", "2i", 0.1774, 0.6619, 0.7658], ["P", "2i", 0.1825, 0.0519, 0.9409], ["P", "2i", 0.3068, 0.4714, 0.5521], ["P", "2i", 0.3298, 0.0814, 0.3195], ["P", "2i", 0.3476, 0.6832, 0.0855]], "relaxed_in": "r²SCAN", "starting_structure": "a calculated one from the Materials Project"}, "values": {"mean_charges_e": {"Ru": 0.19, "P": -0.06}, "charges_of_unlike_sites_e": {"P1": -0.07, "P2": -0.11, "P3": -0.06, "P4": -0.01, "P5": -0.1, "P6": -0.04}, "mean_basin_volumes_Å3": {"Ru": 14.8, "P": 15.5}}, "ground_state": {"method": "r²SCAN", "program": "our DFT code", "energy_above_hull_meV_per_atom": 0, "magnetic_order": "none"}, "run_times": {"this_property": ["Our DFT code, r²SCAN single point with Bader charges (16 atoms, 196 k-points): 12 s on 16 vCPUs (AMD EPYC)."]}}